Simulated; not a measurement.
{"formula": "BiOF", "space_group": "P4/nmm", "property": "spin–orbit splittings at the band edges", "method": {"name": "r²SCAN with spin–orbit coupling", "program": "dft", "known_error": "In our tests on 11 semiconductors with no atom heavier than tellurium, r²SCAN's split-off energies were typically 5% under the measured ones (in Carrier and Wei, arXiv:cond-mat/0403409), while its gaps are usually too narrow, and its spin splittings have had only one test against measurement (Sakano et al., arXiv:1205.3005)."}, "notes": ["The bands, and so the gap, were made self-consistent with spin–orbit coupling, with no atom moved.", "The crystal has an inversion, which with time reversal keeps every level twofold, so no band's spins are split.", "Coordinates of k are in the reciprocal axes of the conventional cell.", "The remaining notes are on the crystal's structure and ground state.", "A crystal with this formula and space group has been made, but this one began from another, predicted structure, and needn't have the same arrangement of atoms.", "With spin–orbit coupling a gap in r²SCAN is usually too narrow, so it needn't be nearer the real one than the gap without."], "values": {"r²SCAN_gap_without_the_coupling_eV": 3.07, "r²SCAN_gap_with_the_coupling_eV": 2.59, "valence_top_at": "near k = (0.44, 0, 0.48)", "conduction_bottom_at": "Z", "valence_spin_splitting_meV": 0, "valence_spin_splitting_coefficient_α_eV_Å": 0, "conduction_spin_splitting_meV": 0, "conduction_spin_splitting_coefficient_α_eV_Å": 0}, "measured": ["Measured: band gap 3.4 eV.", "Measured: band gap 3.6 eV (direct)."], "structure": {"origin_choice": 2, "cell": {"a": 3.979, "c": 5.764}, "sites": [["Bi", "2c", 0.25, 0.25, 0.2152], ["O", "2a", 0.75, 0.25, 0], ["F", "2b", 0.75, 0.25, 0.5]], "relaxed_in": "r²SCAN", "starting_structure": "a calculated one from the Open Quantum Materials Database"}, "ground_state": {"method": "r²SCAN", "program": "dft", "energy_above_hull_meV_per_atom": 23, "magnetic_order": "none"}, "notes_on_the_results": {"notes": ["Without the coupling, neither edge is a threefold level that lies clear of the other bands, so no split-off energy is given.", "The remaining notes are on the crystal's structure and ground state.", "The crystal lies 23 meV per atom above another structure of this formula, one built by analogy with a form of ScOF, in space group Pbcm.", "Without spin–orbit coupling, a wide gap in r²SCAN of an oxide of Bi is typically within about 10% of the measured edge of absorption."]}, "run_times": {"this_property": ["r²SCAN+SOC single point with band energies (6 atoms, 96 k-points, with a search for the band edges over many further k-points): 5 s on 16 vCPUs (AMD EPYC)."]}}